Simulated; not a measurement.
{"material": "amorphous SiO₂/largely crystalline HfO₂ with an oxide layer of 50% Rb and 50% Ta", "family": "dipole layers between amorphous silica and largely crystalline hafnia", "design": {"dopant": "Rb", "codopant": "Ta", "share": 50}, "added_cations_1e14_per_cm2": {"Rb": 3.63, "Ta": 3.63}, "method": "Learned potentials made this structure. NEP89 quenched the two films, and PET-MAD relaxed them, and then, with every mass set to 25 u, melted the middle of the stack at 5000 K, held it at 3200 K for 4.5 ps, cooled it to 1400 K in 9 ps and then to 100 K, and relaxed it. r²SCAN at 500 eV (PAW, Γ point, dipole correction) then relaxed it for up to 12 steps, towards 0.12 eV/Å. Atoms tagged 0 stayed where the potentials put them, and those tagged 2 moved as one body. The undoped stacks' and crystalline oxides' values were calculated beforehand in the DFT code, with the same PAW files. A threshold shift is the vacuum step of a blank, which is the same stack with a layer of HfO₂, less this stack's.", "check_against_measurements": "This method missed its check: for six elements, differences between mean shifts were 0.32 V off, where 0.25 was allowed and predicting no change gives 0.44. That supports a large change's direction, and not its size. The other quantities are unchecked. No measured shift was compared for Rb.", "limits": "There is no silicon channel, gate metal or fixed charge, and the layer was put at the interface by hand. The potentials have no explicit long-range electrostatics. PET-MAD's energies favour large dipoles more than r²SCAN's do, so it probably exaggerates differences between layers. The slab's free faces can set its gap. The melt's height is fixed by an assumed volume for each oxide, which the added thickness mostly repeats.", "note": "This is one small glass. Its step scatters from glass to glass by 0.6 to 1.2 V, depending on the layer, so only the mean of many is a prediction. A state's shares are as the DFT code divides it among the atoms, and another division would give other shares.", "zero_of_the_shifts": "The blank only adds HfO₂ to HfO₂, which should shift nothing, yet its vacuum step lies 0.26 ± 0.05 V from that of the stack with no layer, for an unknown cause. So the zero of these shifts is unsure by about that much, and those from the blank were mostly more negative than the measured ones.", "threshold_shift_of_all_cells_V": {"mean": -1.18, "standard_error": 0.084, "cells": 128, "mean_from_the_stack_with_no_layer": -0.916}, "r2SCAN": {"vacuum_step_hafnia_less_silica_eV": 1.558, "slab_gap_eV": 3.714, "highest_filled_state_shares": {"Si": 0.0, "O": 0.95, "Hf": 0.05, "Ta": 0.0, "Rb": 0.0}, "lowest_empty_state_shares": {"Si": 0.24, "O": 0.65, "Hf": 0.02, "Ta": 0.05, "Rb": 0.04}, "threshold_shift_V": -1.954, "largest_force_left_eV_per_angstrom": 0.092, "dopants": {"Rb": {"effective_coordination_number": 5.84, "oxygen_bond_angstrom": 2.894, "share_of_its_oxygens_on_Si": 0.33, "share_of_its_oxygens_on_Hf": 0.58}, "Ta": {"effective_coordination_number": 5.06, "oxygen_bond_angstrom": 1.951, "share_of_its_oxygens_on_Si": 0.1, "share_of_its_oxygens_on_Hf": 0.76}}, "Si_O_Si_bridges": 46, "oxygens_on_one_Si": 4, "O_O_bonds": 0}, "structure_from_the_learned_potentials": {"cell_angstrom": [10.5, 10.5, 31.0], "elements": "Si O O Si Si Si Si O O Si Si O Si O O O O O O Si O O Si O O O O Si O Si O Si O O O O O O Si O O O Si O Si O Si Si O Si O Si Si O O Si O O O O O O O Si O Si O O O O O O O O O O Hf O O O O O O Hf Hf O Hf Hf Hf Hf O Hf O O Hf Hf Hf O O O O O O Hf Hf O O O O O O O Hf O O Hf O O O O O Hf O Hf O O O O O O O Hf O Hf O Hf Hf O O O Hf O Hf Hf O O Ta Ta O O O Rb O Ta O Rb Ta O Rb O O O Rb O", "tags": "11100111110010101000110110011010100010101011100001110010100110110111010111121121121111111211121121112122112111212211122121112212122112112111221111111111111111111111", "positions_angstrom": [[10.378, 1.42, 13.606], [4.131, 4.65, 10.935], [3.558, 7.937, 11.423], [3.596, 3.694, 6.812], [5.059, 10.08, 8.631], [7.149, 5.794, 13.901], [2.24, 7.502, 12.273], [9.752, 0.386, 12.462], [9.955, 2.916, 13.017], [2.27, 10.201, 12.844], [6.963, 6.134, 8.399], [6.933, 4.547, 8.689], [0.165, 0.367, 11.125], [4.485, 0.013, 5.421], [4.016, 3.966, 13.553], [4.47, 0.942, 7.935], [0.576, 1.894, 10.844], [0.477, 1.61, 8.078], [4.698, 9.013, 7.484], [1.615, 8.083, 7.27], [2.707, 6.088, 12.869], [10.13, 6.032, 9.55], [4.222, 6.594, 6.764], [9.777, 5.352, 12.036], [8.206, 6.752, 14.682], [10.227, 4.294, 7.421], [6.672, 10.283, 8.798], [4.549, 9.209, 11.457], [1.866, 3.872, 11.944], [5.058, 1.201, 6.418], [7.863, 4.366, 13.484], [3.952, 9.093, 6.02], [9.886, 10.334, 9.852], [4.401, 7.62, 5.484], [2.312, 8.982, 6.061], [0.42, 6.954, 7.198], [0.856, 7.353, 11.461], [8.428, 6.353, 7.696], [4.34, 3.38, 9.895], [5.656, 6.439, 7.507], [1.576, 10.097, 11.373], [4.059, 3.789, 8.359], [1.759, 2.934, 10.642], [3.68, 2.818, 16.104], [7.274, 3.27, 9.636], [4.502, 2.638, 5.967], [7.608, 0.792, 7.899], [0.862, 3.185, 7.896], [8.03, 2.126, 8.77], [7.089, 7.483, 11.28], [1.515, 0.949, 13.581], [9.979, 6.62, 11.037], [9.959, 5.845, 7.937], [2.048, 3.235, 6.795], [8.723, 7.66, 11.261], [10.395, 0.1, 8.332], [6.738, 6.974, 9.786], [1.39, 3.783, 9.322], [3.802, 5.15, 6.163], [4.374, 9.92, 10.045], [3.93, 10.23, 12.632], [8.996, 0.065, 7.47], [2.578, 5.556, 15.651], [3.256, 4.637, 12.336], [0.916, 9.347, 8.071], [8.948, 3.99, 12.33], [5.817, 2.747, 10.139], [6.122, 8.793, 11.665], [6.688, 1.162, 6.583], [8.203, 3.53, 10.958], [2.917, 7.122, 7.679], [5.853, 5.59, 14.802], [6.678, 8.139, 21.544], [4.842, 7.366, 19.65], [6.065, 3.326, 18.35], [6.833, 0.171, 25.579], [7.076, 10.036, 20.878], [0.372, 9.21, 18.879], [8.763, 5.947, 23.939], [10.339, 5.444, 20.52], [3.932, 2.2, 21.344], [10.027, 3.907, 23.198], [6.691, 1.536, 20.674], [7.508, 3.154, 19.648], [9.982, 0.587, 19.391], [0.566, 2.923, 16.42], [4.287, 3.874, 18.958], [5.579, 6.001, 21.083], [0.229, 2.305, 22.228], [5.361, 5.747, 24.448], [9.29, 7.443, 21.688], [5.72, 2.275, 22.442], [6.548, 9.495, 19.099], [3.674, 9.338, 24.407], [6.714, 7.54, 18.748], [10.408, 5.877, 22.624], [7.7, 7.525, 23.233], [3.579, 10.107, 21.511], [1.042, 0.61, 21.167], [3.633, 1.996, 18.55], [6.745, 4.748, 25.422], [1.131, 1.774, 18.818], [0.465, 7.448, 23.703], [5.593, 9.79, 24.388], [3.187, 8.287, 20.424], [9.06, 10.01, 20.87], [7.507, 2.614, 23.489], [6.478, 5.896, 22.828], [9.58, 2.537, 20.5], [3.851, 7.337, 22.163], [2.085, 2.41, 23.324], [0.426, 5.872, 17.925], [2.837, 0.482, 23.151], [6.159, 7.818, 24.559], [7.601, 2.457, 16.01], [0.997, 9.416, 17.001], [3.893, 4.897, 20.65], [6.479, 0.203, 22.771], [4.719, 4.034, 23.425], [7.591, 9.543, 15.583], [3.607, 6.479, 24.951], [2.97, 3.981, 22.323], [4.229, 5.377, 17.566], [2.781, 0.944, 20.079], [8.642, 9.204, 23.85], [9.986, 0.739, 23.294], [2.213, 0.438, 16.399], [8.998, 2.334, 25.528], [10.042, 0.394, 17.308], [1.934, 5.573, 22.916], [4.554, 1.225, 23.975], [10.461, 7.315, 19.627], [8.748, 7.723, 18.247], [8.275, 0.863, 24.409], [6.25, 3.884, 21.125], [10.336, 9.206, 22.531], [8.4, 3.99, 24.624], [1.506, 3.404, 20.948], [2.366, 7.904, 16.863], [8.268, 1.399, 18.552], [2.557, 7.606, 23.706], [1.552, 9.537, 23.455], [4.251, 4.593, 15.468], [0.385, 3.977, 19.251], [9.173, 3.66, 18.158], [10.221, 8.362, 15.933], [2.172, 2.176, 17.062], [2.31, 6.145, 17.539], [6.567, 7.398, 16.831], [1.148, 8.179, 21.159], [2.057, 8.67, 13.442], [4.578, 8.246, 15.187], [2.997, 9.796, 19.051], [8.325, 8.04, 16.175], [2.14, 6.892, 19.333], [6.988, 1.159, 13.681], [9.144, 2.115, 16.819], [6.722, 6.442, 12.454], [0.08, 5.318, 14.883], [3.228, 2.279, 10.381], [2.217, 4.096, 18.258], [7.024, 5.795, 19.706], [5.722, 0.733, 17.22], [9.684, 1.248, 14.984]]}, "structure_after_r2SCAN": {"cell_angstrom": [10.5, 10.5, 31.0], "elements": "Si O O Si Si Si Si O O Si Si O Si O O O O O O Si O O Si O O O O Si O Si O Si O O O O O O Si O O O Si O Si O Si Si O Si O Si Si O O Si O O O O O O O Si O Si O O O O O O O O O O Hf O O O O O O Hf Hf O Hf Hf Hf Hf O Hf O O Hf Hf Hf O O O O O O Hf Hf O O O O O O O Hf O O Hf O O O O O Hf O Hf O O O O O O O Hf O Hf O Hf Hf O O O Hf O Hf Hf O O Ta Ta O O O Rb O Ta O Rb Ta O Rb O O O Rb O", "tags": "11100111110010101000110110011010100010101011100001110010100110110111010111121121121111111211121121112122112111212211122121112212122112112111221111111111111111111111", "positions_angstrom": [[10.414, 1.239, 13.644], [4.138, 4.599, 10.95], [3.55, 7.839, 11.396], [3.596, 3.694, 6.812], [5.059, 10.08, 8.631], [7.078, 5.571, 13.907], [2.294, 7.363, 12.328], [9.798, 0.249, 12.46], [9.927, 2.738, 13.08], [2.313, 10.088, 12.839], [6.963, 6.134, 8.399], [6.933, 4.547, 8.689], [0.209, 0.297, 11.129], [4.485, 0.013, 5.421], [3.95, 3.653, 13.487], [4.47, 0.942, 7.935], [0.599, 1.833, 10.848], [0.477, 1.61, 8.078], [4.698, 9.013, 7.484], [1.615, 8.083, 7.27], [2.855, 5.992, 12.958], [10.123, 5.994, 9.56], [4.222, 6.594, 6.764], [9.774, 5.187, 12.062], [8.146, 6.482, 14.714], [10.227, 4.294, 7.421], [6.672, 10.283, 8.798], [4.569, 9.089, 11.46], [1.833, 3.874, 11.911], [5.058, 1.201, 6.418], [7.817, 4.154, 13.491], [3.952, 9.093, 6.02], [9.904, 10.31, 9.847], [4.401, 7.62, 5.484], [2.312, 8.982, 6.061], [0.42, 6.954, 7.198], [0.906, 7.158, 11.531], [8.428, 6.353, 7.696], [4.332, 3.354, 9.896], [5.656, 6.439, 7.507], [1.608, 10.009, 11.362], [4.059, 3.789, 8.359], [1.747, 2.908, 10.636], [3.871, 2.365, 16.193], [7.267, 3.26, 9.641], [4.502, 2.638, 5.967], [7.608, 0.792, 7.899], [0.862, 3.185, 7.896], [8.03, 2.126, 8.77], [7.11, 7.352, 11.328], [1.564, 0.837, 13.578], [10.002, 6.477, 11.102], [9.959, 5.845, 7.937], [2.048, 3.235, 6.795], [8.745, 7.52, 11.332], [10.395, 0.1, 8.332], [6.758, 6.936, 9.799], [1.39, 3.783, 9.322], [3.802, 5.15, 6.163], [4.42, 9.829, 10.05], [3.964, 10.12, 12.615], [8.996, 0.065, 7.47], [2.458, 4.947, 15.695], [3.264, 4.524, 12.357], [0.916, 9.347, 8.071], [8.942, 3.83, 12.365], [5.807, 2.711, 10.094], [6.138, 8.661, 11.696], [6.688, 1.162, 6.583], [8.204, 3.445, 10.96], [2.917, 7.122, 7.679], [5.747, 5.314, 14.747], [7.072, 7.465, 21.662], [5.16, 6.597, 19.787], [6.299, 2.812, 18.617], [7.206, -0.506, 25.736], [7.416, 9.378, 21.045], [0.716, 8.613, 18.912], [9.136, 5.27, 24.096], [10.759, 4.851, 20.688], [4.255, 1.449, 21.589], [10.4, 3.23, 23.354], [6.99, 0.881, 20.822], [7.789, 2.542, 19.863], [10.297, -0.055, 19.507], [0.776, 2.323, 16.545], [4.476, 3.41, 18.88], [5.956, 5.26, 21.24], [0.593, 1.629, 22.393], [5.734, 5.071, 24.605], [9.676, 6.793, 21.849], [6.084, 1.597, 22.628], [6.757, 8.854, 19.306], [4.047, 8.662, 24.564], [7.019, 6.906, 18.945], [10.784, 5.2, 22.799], [8.073, 6.849, 23.389], [3.89, 9.415, 21.653], [1.365, -0.024, 21.251], [3.852, 1.494, 18.665], [7.118, 4.072, 25.579], [1.412, 1.145, 18.914], [0.838, 6.771, 23.859], [5.966, 9.113, 24.545], [3.554, 7.643, 20.539], [9.407, 9.335, 20.97], [7.88, 1.937, 23.646], [6.83, 5.262, 22.988], [9.908, 1.915, 20.665], [4.185, 6.655, 22.275], [2.458, 1.734, 23.48], [0.556, 5.404, 18.076], [3.21, -0.195, 23.308], [6.532, 7.141, 24.716], [7.789, 1.985, 16.266], [1.121, 8.847, 16.976], [4.301, 4.104, 20.731], [6.852, -0.474, 22.928], [5.092, 3.357, 23.582], [7.678, 9.156, 15.866], [3.98, 5.802, 25.107], [3.34, 3.288, 22.48], [4.333, 4.906, 17.466], [3.123, 0.326, 20.216], [9.015, 8.528, 24.007], [10.359, 0.062, 23.451], [2.417, -0.126, 16.452], [9.371, 1.658, 25.685], [10.236, -0.194, 17.362], [2.307, 4.896, 23.073], [4.927, 0.548, 24.132], [10.778, 6.762, 19.816], [8.978, 7.271, 18.332], [8.648, 0.186, 24.566], [6.736, 3.246, 21.429], [10.706, 8.548, 22.711], [8.772, 3.313, 24.78], [1.867, 2.724, 21.089], [2.506, 7.361, 16.883], [8.561, 0.797, 18.725], [2.93, 6.929, 23.863], [1.925, 8.86, 23.612], [4.2, 4.168, 15.429], [0.662, 3.332, 19.478], [9.451, 3.078, 18.339], [10.321, 7.801, 15.929], [2.386, 1.602, 17.164], [2.389, 5.618, 17.583], [6.774, 6.815, 17.019], [1.505, 7.593, 21.256], [2.096, 8.566, 13.448], [4.766, 7.988, 15.532], [3.456, 9.196, 19.194], [8.426, 7.613, 16.327], [2.448, 6.312, 19.391], [7.112, 0.693, 13.967], [9.352, 1.571, 17.004], [6.716, 6.269, 12.453], [-0.21, 4.718, 15.338], [3.213, 2.251, 10.354], [2.372, 3.562, 18.344], [7.421, 5.151, 19.873], [5.987, 0.195, 17.561], [9.769, 0.926, 15.021]]}, "run_times": ["melt and quench of 2 cells with the learned potential PET-MAD, 64 runs (164 atoms): 2,657 to 6,683 s each on 4 vCPUs (AMD EPYC, Intel Xeon).", "r²SCAN relaxation, 128 runs (164 atoms): 102 to 1,099 s each on 16 vCPUs (AMD EPYC, Intel Xeon).", "HSE06 single point, 4 runs (164 atoms): 450 to 1,037 s each on 16 vCPUs (AMD EPYC, Intel Xeon)."]}